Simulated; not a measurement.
{"case": "B in place of Si at the interface of NiSi₂(110) on Si(110)", "method": "The results below are calculated by density functional theory, and not measured. Each follows the name of its functional. The learned potential PET-MAD relaxed 231 starting structures. From its lowest and displacements of the best, r²SCAN in our DFT code (PAW, 500 eV, Gaussian smearing of 0.1 eV) relaxed 19 to 0.02 eV/Å on a shifted 3×3 k-mesh, and gave the listed sites' values on 6×5. The slab has a dipole correction. Its two ends are held, at the distance that PET-MAD's relaxation or else the clean cell gave, unless r²SCAN's stress across it was over 0.3 GPa and so reset that. HSE06, also in our DFT code, ran on the whole cell at r²SCAN's structures. Its value is its difference from r²SCAN on 4×3, added to r²SCAN's. Taking that on 3×3 instead moves the energies and shifts that are given by up to 0.03 eV. For 1 of HSE06's sites our DFT code warned that a state with a gap or unpaired electrons might lie lower, which wasn't pursued. Band edges are the bulk crystal's in the same functional, placed in the cell by the potential at its atoms. For the lower density, only each region's lowest site, and any undistorted rival of a distorted one, were relaxed again by r²SCAN in a wider cell, with spin where they had it and values on 3×3. The meshes leave a change of under about 0.03 eV between the densities unresolved. A site has spin only where a moment is given. Nothing has spin–orbit coupling.", "check_against_measurements": "This method failed its check against measurements: r²SCAN missed 14 segregation and partition energies at silicides and germanides by 0.46 eV (root mean square), against 0.28 eV for guessing zero, though nearly all of those rest on one study each and about half weren't at equilibrium. Its shifts at the lowest site missed 22 measured changes in the effective barrier, mostly at unknown densities of dopant, by 0.26 eV, against 0.29 eV for guessing no change, and had the right sign for only 11 of the 15 that were 0.1 eV or more. No measurement tested the segregation energy from the semiconductor's interior, which site is lowest, the barriers themselves, or any value in HSE06 or at the lower density.", "numerical_checks": "In 24 cases at contacts, r²SCAN single points in VASP came within 0.08 eV of our DFT code's for one segregation energy each and any shift, and a finer k-mesh moved those by up to 0.04 eV. A longer search found no lower site for that energy but for a form of Se in Si that only a dense sheet can take. A slab thinner by a fifth moved four dopants' energies at one contact by up to 0.07 eV from the semiconductor's interior and 0.13 eV from the metal's.", "limits": "This is one ordered interface at 0 K, with one dopant atom in each cell. It has no steps, dislocations, vacancies, clusters or second phases, which can dominate a real sample, and nothing tests whether so much of the dopant would dissolve.", "interface": "Calculated figures here are r²SCAN's, unless another method is named. NiSi₂ (fluorite type, space group Fm-3m, with a = 5.39 Å before straining) is laid with its (110) face on Si(110), and its [0 0 1] direction along the semiconductor's [0 0 1]. The semiconductor has r²SCAN's own lattice, and the contact is strained to fit it, by +1.1% both along that direction and across it. That leaves it under a mean tension of 2.0 GPa, which a relaxed film lacks. That stress lowers a dopant's energy inside the contact by about 0.06 eV for each 5 Å³ that it adds, and does the opposite for one that shrinks the crystal. The Si ends in a plane of 6 Si. The next plane has 6 Si and 3 Ni, and the one over it 6 Si and 3 Ni. The bonds from the semiconductor to the contact, up to 1.2 times the sum of the covalent radii, are 6 Si–Si of 2.37 to 2.61 Å and 3 Si–Ni of 2.37 Å. The slab has 29 Å of the semiconductor under 15 Å of the contact. The contact's far face is held on the strained crystal's sites, and is bare. Hydrogen closes every bond of the semiconductor's far face. The learned potential PET-MAD searched over where each crystal ends and how the two lie, with single atoms of Ni and Si added or removed, and r²SCAN relaxed 10 of its lowest structures. The lowest of those was taken. Short anneals with that potential then found no lower arrangement of the same atoms. The search may have missed a lower structure, and kept only abrupt ones, so any mixing or further reaction of the two crystals is left out. The structure wasn't compared with a measured one.", "definitions": "The segregation energy is that of the cell with B on the lowest site found at the interface, less that with it on the lowest found in one side's interior, both in place of Si. It is negative where the dopant prefers the interface, which reaches from about 5.1 Å under the boundary to 3.8 Å over it. The boundary is the height at which Si, below, meets NiSi₂. The energies in sites count from that lowest site at the interface. Every cell is neutral and has one dopant, so in an interior too the dopants form a sheet. Its carriers can pass to the other side, 1 to 2 nm away, so that reference isn't a bulk crystal's at a set Fermi level. The shift is the doped cell's barrier for electrons less the clean cell's, from the electrostatic potential at the deep atoms of each side, so that it includes any band bending in the first 1 to 2 nm. The barrier for holes changes by as much the other way. A barrier lies between the Fermi level and a band edge of bulk Si, and is negative where the Fermi level is in that band. B was also tried in place of Ni or as an interstitial, with DFT only where the potential put that near the lowest. Sites that replace different atoms are compared at the chemical potentials that the crystals Si and NiSi₂ set.", "warnings": ["Some of these results are doubtful; see the notes after them."], "dopant_density_in_1e14_per_cm2": 1.59, "segregation_energy_eV": {"from the interior of Si": {"r2SCAN": -0.63, "HSE06": -0.82}, "from the interior of NiSi₂": {"r2SCAN": -1.18, "HSE06": -1.19}}, "electron_barrier_shift_eV": {"r2SCAN": 0.37, "HSE06": 0.43}, "lowest_site_at_the_interface": {"relaxed_in": "r2SCAN", "place": "the second atomic layer of Si", "sort": "in place of Si", "height_over_the_boundary_A": -2.9, "neighbours": "4 Si at 2.07 to 2.08 Å", "replaces_atom": 88}, "partition_energy_eV": {"inside NiSi₂ less inside Si": {"r2SCAN": 0.55, "HSE06": 0.38}}, "barriers_eV": {"r2SCAN": {"clean": {"for electrons": 0.33, "for holes": 0.45}, "doped": {"for electrons": 0.7, "for holes": 0.08}}, "HSE06": {"clean": {"for electrons": 0.46, "for holes": 0.69}, "doped": {"for electrons": 0.89, "for holes": 0.26}}}, "at_a_lower_density_in_r2SCAN": {"dopant_density_in_1e14_per_cm2": 0.8, "segregation_energy_eV": {"from the interior of Si": -0.58, "from the interior of NiSi₂": -1.25}, "electron_barrier_shift_eV": 0.2, "neighbours_at_the_interface": "4 Si at 2.07 to 2.08 Å"}, "sites": [{"relaxed_in": "r2SCAN", "place": "the interior of Si", "sort": "in place of Si", "height_over_the_boundary_A": -16.4, "neighbours": "4 Si at 2.08 Å", "replaces_atom": 45, "counts_as_the_interface": false, "energy_eV": {"r2SCAN": 0.63, "HSE06": 0.82}, "raises_the_upper_ends_levels_against_the_lowers_by_eV": {"r2SCAN": -0.55}}, {"relaxed_in": "r2SCAN", "place": "the fifth atomic layer of Si", "sort": "in place of Si", "height_over_the_boundary_A": -8.7, "neighbours": "4 Si at 2.07 to 2.09 Å", "replaces_atom": 53, "counts_as_the_interface": false, "energy_eV": {"r2SCAN": 0.47}, "raises_the_upper_ends_levels_against_the_lowers_by_eV": {"r2SCAN": -0.48}}, {"relaxed_in": "r2SCAN", "place": "the third atomic layer of Si", "sort": "in place of Si", "height_over_the_boundary_A": -4.9, "neighbours": "4 Si at 2.06 to 2.08 Å", "replaces_atom": 85, "counts_as_the_interface": true, "energy_eV": {"r2SCAN": 0.21, "HSE06": 0.25}, "electron_barrier_shift_eV": {"r2SCAN": 0.48, "HSE06": 0.64}}, {"relaxed_in": "r2SCAN", "place": "the second atomic layer of Si", "sort": "in place of Si", "height_over_the_boundary_A": -2.9, "neighbours": "4 Si at 2.07 to 2.08 Å", "replaces_atom": 88, "counts_as_the_interface": true, "energy_eV": {"r2SCAN": 0.0, "HSE06": 0.0}, "electron_barrier_shift_eV": {"r2SCAN": 0.37, "HSE06": 0.43}}, {"relaxed_in": "r2SCAN", "place": "the second atomic layer of Si", "sort": "in place of Si", "height_over_the_boundary_A": -2.9, "neighbours": "4 Si at 2.07 to 2.08 Å", "replaces_atom": 87, "counts_as_the_interface": true, "energy_eV": {"r2SCAN": 0.08}, "electron_barrier_shift_eV": {"r2SCAN": 0.35}}, {"relaxed_in": "r2SCAN", "place": "the first atomic layer of Si", "sort": "in place of Si", "height_over_the_boundary_A": -0.9, "neighbours": "5 Si at 2.09 to 2.24 Å", "replaces_atom": 89, "counts_as_the_interface": true, "energy_eV": {"r2SCAN": 0.01, "HSE06": -0.01}, "electron_barrier_shift_eV": {"r2SCAN": 0.09, "HSE06": 0.09}}, {"relaxed_in": "r2SCAN", "place": "the interior of NiSi₂", "sort": "in place of Si", "height_over_the_boundary_A": 8.5, "neighbours": "4 Ni at 2.25 to 2.32 Å", "replaces_atom": 134, "counts_as_the_interface": false, "energy_eV": {"r2SCAN": 1.18, "HSE06": 1.19}}], "change_in_an_electrons_potential_energy": {"about": "In r²SCAN, with the dopant on that lowest site: the median over the other atoms in slices of 4 Å, against the deep atoms of Si.", "height_over_the_boundary_A": [-29, -25, -21, -17, -14, -10, -6, -2, 2, 6, 9, 13, 16], "eV": [0.0, 0.0, 0.0, 0.0, 0.01, 0.02, 0.03, -0.23, -0.34, -0.36, -0.37, -0.37, -0.37]}, "structures": {"about": "Cartesian positions in Å, both relaxed in r²SCAN. The doped one has the lowest site at the interface, and began from PET-MAD's relaxed structure. Atoms count from 1.", "cell": [[3.8496, 5.4442, 0.0], [-7.6993, 5.4442, 0.0], [0.0, 0.0, 60.1069]], "boundary_z": 37.58, "held_atoms": [1, 2, 3, 4, 13, 14, 15, 16, 25, 26, 27, 28, 37, 38, 39, 40, 41, 42, 142, 143, 144, 145, 146, 147, 160, 161, 162, 163, 164, 165, 178, 179, 180, 181, 182, 183], "clean": ["Si -1.930 8.170 7.656", "Si -3.856 4.066 7.655", "Si -3.855 5.438 9.564", "Si -1.930 6.798 9.565", "Si -1.926 8.160 11.488", "Si -3.850 4.078 11.488", "Si -3.847 5.438 13.412", "Si -1.922 6.801 13.412", "Si -1.918 8.161 15.338", "Si -3.843 4.079 15.338", "Si -3.839 5.440 17.263", "Si -1.914 6.802 17.264", "Si 1.919 2.726 7.656", "Si -3.855 9.510 7.656", "Si 3.844 5.438 9.565", "Si -5.780 6.798 9.564", "Si 1.924 2.716 11.488", "Si -3.850 9.522 11.488", "Si 3.852 5.438 13.412", "Si -5.771 6.801 13.412", "Si 1.932 2.717 15.338", "Si -3.843 9.523 15.338", "Si 3.860 5.440 17.263", "Si -5.764 6.802 17.264", "Si -1.930 2.726 7.655", "Si -0.006 4.066 7.656", "Si -0.006 5.438 9.565", "Si 1.919 6.797 9.564", "Si -1.926 2.715 11.487", "Si -0.001 4.077 11.488", "Si 0.003 5.438 13.412", "Si 1.928 6.801 13.412", "Si -1.918 2.717 15.337", "Si 0.007 4.079 15.338", "Si 0.011 5.440 17.263", "Si 1.936 6.802 17.263", "H -1.930 7.302 6.440", "H -3.857 4.933 6.439", "H -5.780 7.303 6.439", "H -3.855 10.377 6.439", "H -1.929 1.858 6.439", "H -0.006 4.934 6.439", "Si -1.910 8.162 19.189", "Si -3.835 4.080 19.189", "Si -3.831 5.441 21.114", "Si -1.906 6.803 21.115", "Si -1.902 8.164 23.040", "Si -3.827 4.082 23.039", "Si -3.823 5.442 24.963", "Si -1.898 6.805 24.966", "Si -1.895 8.165 26.892", "Si -3.819 4.083 26.888", "Si -3.815 5.444 28.812", "Si -1.890 6.806 28.819", "Si -1.886 8.167 30.746", "Si -3.811 4.084 30.735", "Si 1.939 2.718 19.189", "Si -3.835 9.525 19.189", "Si 3.868 5.441 21.114", "Si -5.756 6.803 21.115", "Si 1.947 2.720 23.040", "Si -3.827 9.526 23.039", "Si 3.876 5.442 24.964", "Si -5.748 6.805 24.966", "Si 1.955 2.721 26.892", "Si -3.819 9.527 26.888", "Si 3.884 5.444 28.812", "Si -5.740 6.806 28.819", "Si 1.963 2.723 30.746", "Si -3.811 9.528 30.735", "Si -1.910 2.718 19.189", "Si 0.015 4.080 19.189", "Si 0.019 5.441 21.114", "Si 1.944 6.803 21.115", "Si -1.902 2.720 23.040", "Si 0.023 4.082 23.039", "Si 0.026 5.442 24.964", "Si 1.951 6.805 24.966", "Si -1.895 2.721 26.892", "Si 0.030 4.083 26.888", "Si 0.034 5.444 28.812", "Si 1.959 6.806 28.819", "Si -1.886 2.723 30.746", "Si 0.039 4.084 30.735", "Si -3.807 5.452 32.651", "Si -1.882 6.806 32.673", "Si -1.878 8.170 34.596", "Si -3.802 4.075 34.555", "Si -3.806 5.462 36.470", "Si -1.880 6.888 36.571", "Si -3.816 4.119 38.434", "Ni -1.894 8.180 38.553", "Si -3.820 6.965 38.587", "Ni -3.821 5.501 40.384", "Si -5.748 4.171 40.319", "Si -5.744 6.857 40.415", "Ni -1.900 8.260 42.276", "Si -3.824 6.905 42.245", "Si -3.822 9.593 42.256", "Si 3.893 5.452 32.651", "Si -5.732 6.806 32.673", "Si 1.972 2.726 34.596", "Si -3.802 9.519 34.555", "Si 0.044 0.018 36.470", "Si -5.730 6.888 36.571", "Si -3.816 9.563 38.434", "Ni 1.956 2.736 38.553", "Si 0.030 1.521 38.587", "Ni 0.028 0.057 40.383", "Si 1.951 4.171 40.319", "Si -1.894 1.413 40.415", "Ni 1.950 2.816 42.276", "Si 0.026 1.461 42.245", "Si 0.027 4.149 42.256", "Si 0.043 5.452 32.651", "Si 1.968 6.806 32.673", "Si -1.878 2.726 34.596", "Si 0.047 4.075 34.555", "Si 0.044 5.462 36.470", "Si -1.880 1.443 36.571", "Si 0.034 4.119 38.434", "Ni -1.894 2.736 38.553", "Si 0.030 6.965 38.587", "Ni 0.028 5.501 40.384", "Si -1.898 4.171 40.319", "Si -1.894 6.857 40.415", "Ni -1.900 2.816 42.276", "Si 0.026 6.905 42.245", "Si -3.822 4.149 42.256", "Ni 0.026 5.546 44.134", "Si -1.899 4.193 44.146", "Si -1.896 6.887 44.160", "Ni -1.894 2.823 46.050", "Si 0.030 6.910 46.032", "Si -3.815 4.171 46.030", "Ni 0.039 5.539 47.912", "Si -1.888 4.186 47.941", "Si -1.884 6.889 47.935", "Ni -1.880 2.807 49.835", "Si 0.043 6.892 49.826", "Si -3.804 4.172 49.820", "Ni 0.048 5.527 51.719", "Si -1.877 4.179 51.719", "Si -1.877 6.875 51.719", "Ni -1.876 2.805 53.607", "Si 0.049 6.901 53.607", "Si -3.801 4.153 53.607", "Ni 0.026 0.102 44.134", "Si 1.950 4.193 44.146", "Si -1.896 1.443 44.160", "Ni 1.956 2.823 46.050", "Si 0.030 1.466 46.032", "Si 0.034 4.171 46.030", "Ni 0.039 0.095 47.912", "Si 1.962 4.186 47.941", "Si -1.884 1.445 47.935", "Ni 1.969 2.807 49.835", "Si 0.043 1.447 49.826", "Si 0.045 4.173 49.820", "Ni 0.048 0.083 51.719", "Si 1.972 4.179 51.719", "Si -1.877 1.431 51.719", "Ni 1.974 2.805 53.607", "Si 0.049 1.457 53.607", "Si 0.049 4.153 53.607", "Ni -3.823 5.546 44.134", "Si -5.749 4.193 44.146", "Si -5.745 6.887 44.160", "Ni -1.894 8.267 46.050", "Si -3.820 6.910 46.032", "Si -3.815 9.616 46.030", "Ni -3.811 5.539 47.912", "Si -5.737 4.186 47.941", "Si -5.733 6.889 47.935", "Ni -1.880 8.252 49.835", "Si -3.806 6.892 49.826", "Si -3.804 9.617 49.820", "Ni -3.802 5.527 51.719", "Si -5.727 4.179 51.719", "Si -5.727 6.875 51.719", "Ni -1.876 8.249 53.607", "Si -3.801 6.901 53.607", "Si -3.801 9.598 53.607"], "doped": ["Si -1.930 8.170 7.826", "Si -3.856 4.066 7.825", "Si -3.855 5.438 9.734", "Si -1.930 6.798 9.735", "Si -1.924 8.160 11.658", "Si -3.849 4.076 11.658", "Si -3.844 5.437 13.583", "Si -1.919 6.799 13.583", "Si -1.915 8.159 15.508", "Si -3.839 4.077 15.509", "Si -3.835 5.437 17.435", "Si -1.910 6.799 17.434", "Si 1.919 2.726 7.825", "Si -3.855 9.510 7.826", "Si 3.844 5.438 9.734", "Si -5.780 6.798 9.734", "Si 1.925 2.715 11.657", "Si -3.849 9.521 11.657", "Si 3.855 5.437 13.581", "Si -5.769 6.799 13.582", "Si 1.935 2.715 15.507", "Si -3.839 9.521 15.507", "Si 3.865 5.437 17.432", "Si -5.759 6.799 17.432", "Si -1.930 2.726 7.825", "Si -0.006 4.066 7.825", "Si -0.006 5.438 9.734", "Si 1.919 6.797 9.734", "Si -1.924 2.715 11.657", "Si 0.000 4.076 11.657", "Si 0.005 5.437 13.581", "Si 1.930 6.799 13.581", "Si -1.915 2.715 15.507", "Si 0.010 4.076 15.506", "Si 0.015 5.437 17.432", "Si 1.940 6.798 17.432", "H -1.930 7.302 6.609", "H -3.857 4.933 6.609", "H -5.780 7.303 6.609", "H -3.855 10.377 6.609", "H -1.929 1.858 6.609", "H -0.006 4.934 6.609", "Si -1.906 8.159 19.360", "Si -3.830 4.077 19.362", "Si -3.825 5.436 21.290", "Si -1.900 6.799 21.286", "Si -1.896 8.159 23.213", "Si -3.821 4.077 23.219", "Si -3.817 5.436 25.150", "Si -1.891 6.799 25.140", "Si -1.886 8.156 27.069", "Si -3.812 4.078 27.083", "Si -3.809 5.434 29.021", "Si -1.885 6.800 29.000", "Si -1.884 8.159 30.933", "Si -3.804 4.091 30.971", "Si 1.945 2.715 19.358", "Si -3.830 9.521 19.357", "Si 3.874 5.438 21.282", "Si -5.750 6.798 21.283", "Si 1.954 2.715 23.208", "Si -3.820 9.521 23.206", "Si 3.884 5.438 25.130", "Si -5.740 6.799 25.133", "Si 1.964 2.717 27.056", "Si -3.809 9.520 27.053", "Si 3.892 5.442 28.971", "Si -5.727 6.799 28.980", "Si 1.989 2.703 30.910", "Si -3.805 9.533 30.896", "Si -1.906 2.715 19.357", "Si 0.020 4.076 19.357", "Si 0.024 5.437 21.281", "Si 1.949 6.799 21.282", "Si -1.896 2.715 23.207", "Si 0.029 4.076 23.205", "Si 0.033 5.438 25.129", "Si 1.958 6.799 25.131", "Si -1.889 2.717 27.055", "Si 0.037 4.077 27.051", "Si 0.043 5.436 28.974", "Si 1.966 6.799 28.975", "Si -1.888 2.725 30.892", "Si 0.054 4.062 30.888", "Si -3.778 5.329 33.007", "Si -1.895 6.803 32.871", "Si -1.648 8.329 34.685", "B -3.795 4.076 34.662", "Si -3.777 5.315 36.314", "Si -1.895 6.868 36.554", "Si -3.804 4.127 38.399", "Ni -1.894 8.176 38.547", "Si -3.804 6.937 38.523", "Ni -3.813 5.504 40.348", "Si -5.739 4.168 40.310", "Si -5.732 6.849 40.420", "Ni -1.890 8.266 42.270", "Si -3.814 6.905 42.230", "Si -3.814 9.594 42.261", "Si 3.885 5.491 32.797", "Si -5.676 6.750 32.821", "Si 1.984 2.732 34.690", "Si -3.736 9.486 34.639", "Si 0.033 0.020 36.508", "Si -5.671 6.812 36.600", "Si -3.817 9.552 38.461", "Ni 1.976 2.714 38.565", "Si 0.036 1.519 38.588", "Ni 0.036 0.056 40.389", "Si 1.961 4.166 40.320", "Si -1.886 1.411 40.423", "Ni 1.957 2.820 42.274", "Si 0.034 1.461 42.248", "Si 0.035 4.154 42.254", "Si 0.045 5.472 32.772", "Si 1.950 6.848 32.837", "Si -2.090 2.898 34.678", "Si 0.003 4.044 34.632", "Si 0.050 5.445 36.516", "Si -1.896 1.477 36.578", "Si 0.051 4.100 38.462", "Ni -1.886 2.740 38.573", "Si 0.038 6.974 38.570", "Ni 0.040 5.509 40.375", "Si -1.891 4.175 40.323", "Si -1.888 6.860 40.408", "Ni -1.890 2.824 42.277", "Si 0.035 6.909 42.244", "Si -3.815 4.154 42.239", "Ni 0.035 5.548 44.132", "Si -1.891 4.194 44.149", "Si -1.887 6.891 44.154", "Ni -1.889 2.823 46.052", "Si 0.034 6.910 46.033", "Si -3.810 4.173 46.021", "Ni 0.040 5.538 47.912", "Si -1.886 4.185 47.942", "Si -1.882 6.888 47.933", "Ni -1.881 2.806 49.836", "Si 0.043 6.891 49.826", "Si -3.805 4.172 49.819", "Ni 0.048 5.527 51.719", "Si -1.877 4.179 51.719", "Si -1.877 6.875 51.719", "Ni -1.876 2.805 53.607", "Si 0.049 6.901 53.607", "Si -3.801 4.153 53.607", "Ni 0.033 0.104 44.137", "Si 1.958 4.192 44.149", "Si -1.889 1.447 44.159", "Ni 1.961 2.822 46.052", "Si 0.035 1.466 46.036", "Si 0.039 4.173 46.028", "Ni 0.040 0.093 47.915", "Si 1.964 4.185 47.943", "Si -1.882 1.444 47.935", "Ni 1.968 2.806 49.836", "Si 0.043 1.447 49.827", "Si 0.045 4.172 49.820", "Ni 0.048 0.083 51.719", "Si 1.972 4.179 51.719", "Si -1.877 1.431 51.719", "Ni 1.974 2.805 53.607", "Si 0.049 1.457 53.607", "Si 0.049 4.153 53.607", "Ni -3.815 5.548 44.119", "Si -5.742 4.193 44.145", "Si -5.738 6.890 44.159", "Ni -1.889 8.267 46.047", "Si -3.815 6.909 46.027", "Si -3.811 9.617 46.030", "Ni -3.810 5.537 47.908", "Si -5.737 4.184 47.941", "Si -5.732 6.888 47.935", "Ni -1.881 8.250 49.835", "Si -3.807 6.890 49.824", "Si -3.804 9.616 49.822", "Ni -3.802 5.527 51.719", "Si -5.727 4.179 51.719", "Si -5.727 6.875 51.719", "Ni -1.876 8.249 53.607", "Si -3.801 6.901 53.607", "Si -3.801 9.598 53.607"]}, "notes_on_the_results": {"warnings": ["In r²SCAN a site in the first atomic layer of Si is only 0.01 eV over the interface's lowest and gives a shift of +0.09 eV, so the shift hangs on which is taken.", "On some of the other sites r²SCAN's Fermi level reaches a band edge, which limits their shifts.", "In r²SCAN a site about halfway to the interior of Si differs from the like site there by −0.16 eV, so that reference depends on its depth or its neighbours."]}, "run_times": ["r²SCAN relaxation in our DFT code, 21 runs (183 atoms): 166 to 574 s each on 16 vCPUs (AMD EPYC, Intel Xeon).", "search of the dopant's sites with the learned potential PET-MAD (183 atoms): 750 s on 16 vCPUs (AMD EPYC).", "r²SCAN single point in our DFT code, 25 runs (183 atoms): 109 to 544 s each on 16 vCPUs (AMD EPYC).", "HSE06 single point in our DFT code, 12 runs (183 atoms): 301 to 523 s each on 32 vCPUs (AMD EPYC).", "r²SCAN relaxation in our DFT code, 5 runs (366 atoms): 145 to 356 s each on 32 vCPUs (AMD EPYC).", "r²SCAN single point in our DFT code, 4 runs (366 atoms): 187 to 439 s each on 32 vCPUs (AMD EPYC).", "r²SCAN band edges of a bulk crystal in our DFT code, 2 runs (2 atoms): 5 s each on 16 vCPUs (AMD EPYC).", "HSE06 band edges of a bulk crystal in our DFT code (2 atoms): 7 s on 16 vCPUs (AMD EPYC)."]}